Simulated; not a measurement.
{"molecule": "HfF(NMe2)", "what": "How (dimethylamido)fluorohafnium ionises, takes up an electron and breaks into ions, in the gas", "formula": "C2H6FHfN", "ligands": {"NMe2": "dimethylamido"}, "about": "Each species is calculated as one molecule in vacuum, in its lowest form found. Molecules are chosen to fill series, and some have never been made.", "series": ["The ions of MF(NMe2), in the gas", "The ions of Hf(NMe2)X, in the gas", "The ions of HfFX, in the gas", "The ions of HfFₙ(NMe2), in the gas", "The ions of HfF₂₋ₙ(NMe2)ₙ, in the gas", "The ions of HfF(NMe2)ₙ, in the gas", "Ions by the loss of F from MF(NMe2), in the gas", "Ions by the loss of X from Hf(NMe2)X, in the gas", "Ions by the loss of F from HfFX, in the gas", "Ions by the loss of F from HfFₙ(NMe2), in the gas", "Ions by the loss of F from HfF(NMe2)ₙ, in the gas", "Ions by the loss of NMe2 from MF(NMe2), in the gas", "Ions by the loss of NMe2 from Hf(NMe2)X, in the gas", "Ions by the loss of X from HfFX, in the gas", "Ions by the loss of NMe2 from HfFₙ(NMe2), in the gas", "Ions by the loss of NMe2 from HfF(NMe2)ₙ, in the gas"], "method": {"program": "PySCF 2.15.1, with density fitting. Our own code converges most of its orbitals, by direct minimisation, moves the atoms, and does some of its sums in a faster order.", "structures": "Relaxed in ωB97X-D3(BJ) and def2-TZVP (def2-SVP on C and H past 12 atoms), with core potentials beyond Kr, and with diffuse s and p functions for an anion. Differences of its forces gave the harmonic vibrations. Hirshfeld's charges and spins rest on spherical, spin-restricted Hartree–Fock atoms in their ground configurations, with fractional fillings.", "search": "A neutral's shapes, conformers and spins were searched with the learned potential OrbMol-v2, and then with DFT. Each ion was relaxed in its likely spins, first in def2-SVP, from the neutral's structure, from forms that the potential proposed and, with up to 8 atoms, from stretched and bent ones. NMe2⁺ also started with a hydrogen moved on to the radical's N, O or S. An ion is given in the lowest form that any start reached, even if its bonds changed. Other isomers weren't searched for, and may lie lower.", "energies": "Differences of single points on those structures, with all electrons and scalar relativity (X2C), in x2c-TZVPPall with diffuse s, p and d functions (on H, x2c-TZVPall with a diffuse s). Each electronic state is the lowest found in ωB97X-D3(BJ), and the other methods start from it. Open shells are unrestricted, and so is a singlet where that was found to lower it. The main method is ωB97M-V, whose VV10 term is added after convergence, and B2GP-PLYP is a double hybrid. Each species has the spin that is lowest in ωB97M-V, unless all three other functionals put another lower. PBE0, and r²SCAN more so, tend to spread a hole or an extra electron too widely, which makes such ions too stable. An anion counts only if it holds its electron, in ωB97M-V and at its own structure, since the energy of one that doesn't depends on the basis.", "CCSD(T)": "On BHandHLYP's determinant of the same state, in x2c-QZVPPall with diffuse s to f functions (on H, x2c-TZVPPall with diffuse s and p). The empty orbitals are cut to the natural ones with fillings over about 10⁻⁴, and MP2 adds the rest. The valence is correlated, with the outer core of groups 1 to 12 and the filled d shell of groups 13 and 14. It isn't extrapolated to a complete basis.", "shared_terms": "Every method's value includes the same spin–orbit shift, from two-component X2C with Boettger's screening, in a split-valence basis, with 30% exact and 70% non-collinear Slater exchange, whose spin part is scaled where a transition metal's spin would otherwise change. In tests that scaling itself lowered a state by up to 0.14 eV (2% of an ionisation energy), and which states had it isn't recorded. The shift can also miss much of a degenerate level's lowering, which matters most in small radicals of heavy metals. Adiabatic values and thresholds are for 0 K, with the same unscaled zero-point energies. Vertical ones have none. An affinity is positive where the anion lies below the neutral.", "neutrals_whose_search_was_refined_in_PBE0-D3(BJ)_in_dft": ["Hf(NMe2)", "HfF", "NMe2"]}, "checks_against_measurements": ["On 24 measured vertical ionisation energies of transition metals' compounds (d⁰ and d¹⁰ halides and oxides, metallocenes and two carbonyls), ωB97M-V is off by a mean of 0.22 eV (2.3%), which passes the limit of 5% that was set beforehand, as do its trends. It had no case like this one, so this counts as unchecked.", "On 23 measured adiabatic ionisation energies of transition metals' compounds (small oxides, carbonyls, Cp compounds and three monofluorides), ωB97M-V is off by a mean of 0.22 eV (2.9%), which passes the limit of 5% that was set beforehand, as do its trends. It had no case like this one, so this counts as unchecked.", "On 36 measured adiabatic electron affinities of transition metals' compounds (mostly oxides and carbonyls, with only two halides), ωB97M-V is off by a mean of 0.20 eV (9.8%), which passes the limit of 12% that was set beforehand, as do its trends. It had no case like this one, so this counts as unchecked.", "On 14 measured vertical detachment energies (two thirds of them of metal halides' closed-shell anions), ωB97M-V is off by a mean of 0.13 eV (2.7%), but that is too few to judge. It gave no value for 1 more. Its mean signed error is -2.0%, and its largest is 0.22 eV. Its differences between related molecules are 17% off, and 5 of the 5 that are clearly not zero have the right sign. The other methods' mean errors are PBE0-D3(BJ) 11.1% on 14, r²SCAN-D4 15.0% on 14, B2GP-PLYP-D3(BJ) 5.4% on 14, CCSD(T) 1.2% on 14.", "On 16 measured thresholds of dissociative ionisation (of halomethanes, three hydrides and three carbonyls), ωB97M-V is off by a mean of 0.25 eV (2.1%), which passes the limit of 3% that was set beforehand, as do its trends. It had no case like this one, so this counts as unchecked.", "Vertical affinities and the other thresholds have no check of their own."], "check_of_the_search": "120 of these molecules, of up to 25 atoms, were drawn at random and calculated again from other starts, with twice the search. Of 63 main-group ones, 59 kept their ionisation energies and adiabatic affinity within 0.05 eV (about 0.5% of an ionisation energy), and in 1 a value changed by over 0.2 eV or only one search found the ion. Of 57 with a transition metal, 54 kept their ionisation energies and adiabatic affinity within 0.05 eV (about 0.5% of an ionisation energy), and in none a value changed by over 0.2 eV or only one search found the ion.", "check_in_a_second_code": "Psi4 1.11 repeated ωB97M-V's single points for 56 small molecules drawn at random, from its own first guess and with no search for the electronic state. Of 99 adiabatic ionisation energies and affinities, 88 agree within 0.02 eV (about 0.2% of an ionisation energy, or 1% of an affinity), and 9 differ by over 0.1 eV. In 8 of those Psi4's total energies are the higher, as they would be if it stopped in a higher state. The median difference is 0.3 meV. ", "doubts": ["Some of these results are doubtful; see the notes after them."], "ionisation": {"vertical_ionisation_energy": {"eV": {"ωB97M-V": 6.82, "PBE0-D3(BJ)": 6.57, "r²SCAN-D4": 6.39, "B2GP-PLYP-D3(BJ)": 6.66, "CCSD(T)": 6.87}, "agreement": "They agree on its sign, and span 0.48 eV (7% of ωB97M-V's).", "of_which_eV": {"spin–orbit": 0.0}}, "adiabatic_ionisation_energy": {"eV": {"ωB97M-V": 6.59, "PBE0-D3(BJ)": 6.33, "r²SCAN-D4": 6.09, "B2GP-PLYP-D3(BJ)": 6.45, "CCSD(T)": 6.67}, "agreement": "They agree on its sign, and span 0.58 eV (9% of ωB97M-V's).", "of_which_eV": {"zero-point": 0.03, "spin–orbit": -0.02}}, "the_ion's_relaxation_from_the_neutral's_structure_in_ωB97M-V_eV": -0.23, "the_orbital_that_is_emptied_in_ωB97M-V": {"percent_on": {"Hf 6s": 66, "Hf 5d": 25, "beyond the free atoms' filled and partly filled shells": 6}, "rms_radius_Å": 1.9, "without_that_electron_it_is_a": "doublet"}}, "attachment": {"vertical_electron_affinity": {"eV": {"ωB97M-V": 0.16, "PBE0-D3(BJ)": 0.37, "r²SCAN-D4": 0.56, "B2GP-PLYP-D3(BJ)": 0.19, "CCSD(T)": 0.18}, "agreement": "They agree on its sign, and span 0.40 eV (250% of ωB97M-V's).", "of_which_eV": {"spin–orbit": 0.08}}, "adiabatic_electron_affinity": {"eV": {"ωB97M-V": 0.31, "PBE0-D3(BJ)": 0.45, "r²SCAN-D4": 0.62, "B2GP-PLYP-D3(BJ)": 0.32, "CCSD(T)": 0.31}, "agreement": "They agree on its sign, and span 0.31 eV (100% of ωB97M-V's).", "of_which_eV": {"zero-point": 0.05, "spin–orbit": 0.08}}, "anion's_vertical_detachment_energy": {"eV": {"ωB97M-V": 0.42, "PBE0-D3(BJ)": 0.61, "r²SCAN-D4": 0.57, "B2GP-PLYP-D3(BJ)": 0.44, "CCSD(T)": 0.41}, "agreement": "They agree on its sign, and span 0.20 eV (48% of ωB97M-V's).", "of_which_eV": {"spin–orbit": 0.05}}, "the_ion's_relaxation_from_the_neutral's_structure_in_ωB97M-V_eV": -0.12, "the_extra_electron's_orbital_in_the_relaxed_anion_in_ωB97M-V": {"percent_on": {"Hf 5d": 91, "beyond the free atoms' filled and partly filled shells": 9}, "rms_radius_Å": 1.7, "without_that_electron_it_is_a": "singlet"}}, "breaking": {"a_threshold_is": "The least energy that an electron has to bring, for two parts at rest in their lowest forms. An ion can appear later than that, since no barrier or rate of breaking is calculated, and attachment happens only at the molecule's resonances, which aren't calculated either. A negative threshold means that the step gives out energy. To break a bond into neutrals or an ion pair, an electron usually has to excite the molecule first, which can take several eV more than the energy given. Only the breaks that are listed were calculated, and another, such as one within a ligand or the loss of H2 or HX, may need less.", "breaks": [{"parts": [{"species": "Hf(NMe2)", "name": "(dimethylamido)hafnium", "spins": {"Hf(NMe2)": "doublet", "Hf(NMe2)⁺": "singlet"}, "in_ωB97M-V_eV": {"adiabatic ionisation energy": 5.9}, "notes": ["The lowest form found of Hf(NMe2)⁻ doesn't hold its electron in ωB97M-V."]}, {"species": "F", "name": "fluorine atom", "spins": {"F": "doublet", "F⁺": "triplet", "F⁻": "singlet"}, "in_ωB97M-V_eV": {"adiabatic ionisation energy": 17.43, "adiabatic electron affinity": 3.34}}], "thresholds": [{"bond dissociation energy at 0 K": "HfF(NMe2) → Hf(NMe2) + F", "eV": {"ωB97M-V": 6.82, "PBE0-D3(BJ)": 6.69, "r²SCAN-D4": 6.73, "B2GP-PLYP-D3(BJ)": 6.86, "CCSD(T)": 6.91}, "agreement": "They agree on its sign, and span 0.22 eV (3% of ωB97M-V's).", "of_which_eV": {"zero-point": -0.06, "spin–orbit": -0.16}}, {"dissociative ionisation": "e⁻ + HfF(NMe2) → Hf(NMe2)⁺ + F + 2 e⁻", "eV": {"ωB97M-V": 12.71, "PBE0-D3(BJ)": 12.59, "r²SCAN-D4": 12.61, "B2GP-PLYP-D3(BJ)": 12.67, "CCSD(T)": 12.84}, "agreement": "They agree on its sign, and span 0.25 eV (2% of ωB97M-V's).", "of_which_eV": {"zero-point": -0.04, "spin–orbit": -0.05}, "dissociation_energy_of_HfF(NMe2)⁺_into_these_in_ωB97M-V_eV": 6.12}, {"dissociative ionisation": "e⁻ + HfF(NMe2) → Hf(NMe2) + F⁺ + 2 e⁻", "eV": {"ωB97M-V": 24.25, "PBE0-D3(BJ)": 24.12, "r²SCAN-D4": 24.26, "B2GP-PLYP-D3(BJ)": 24.23, "CCSD(T)": 24.23}, "agreement": "They agree on its sign, and span 0.14 eV (1% of ωB97M-V's).", "of_which_eV": {"zero-point": -0.06, "spin–orbit": -0.16}, "dissociation_energy_of_HfF(NMe2)⁺_into_these_in_ωB97M-V_eV": 17.65}, {"dissociative attachment": "e⁻ + HfF(NMe2) → Hf(NMe2) + F⁻", "eV": {"ωB97M-V": 3.48, "PBE0-D3(BJ)": 3.47, "r²SCAN-D4": 3.44, "B2GP-PLYP-D3(BJ)": 3.51, "CCSD(T)": 3.57}, "agreement": "They agree on its sign, and span 0.13 eV (4% of ωB97M-V's).", "of_which_eV": {"zero-point": -0.06, "spin–orbit": -0.15}, "dissociation_energy_of_HfF(NMe2)⁻_into_these_in_ωB97M-V_eV": 3.8}, {"ion pair": "e⁻ + HfF(NMe2) → Hf(NMe2)⁺ + F⁻ + e⁻", "eV": {"ωB97M-V": 9.38, "PBE0-D3(BJ)": 9.37, "r²SCAN-D4": 9.32, "B2GP-PLYP-D3(BJ)": 9.31, "CCSD(T)": 9.49}, "agreement": "They agree on its sign, and span 0.18 eV (2% of ωB97M-V's).", "of_which_eV": {"zero-point": -0.04, "spin–orbit": -0.05}}]}, {"parts": [{"species": "HfF", "name": "hafnium monofluoride", "spins": {"HfF": "doublet", "HfF⁺": "singlet", "HfF⁻": "triplet"}, "in_ωB97M-V_eV": {"adiabatic ionisation energy": 7.15, "adiabatic electron affinity": -0.01}}, {"species": "NMe2", "name": "dimethylaminyl radical", "spins": {"NMe2": "doublet", "NMe2⁺": "singlet", "NMe2⁻": "singlet"}, "in_ωB97M-V_eV": {"adiabatic ionisation energy, to NMe2⁺ (rearranged)": 5.76, "adiabatic electron affinity": 0.47}, "notes": ["NMe2⁺ has 1 stretched or broken C–H bond (1.97 Å) and 1 new N–H contact at a bonding distance (1.02 Å).", "In the search's def2-SVP, the lowest form with the neutral's bonds is a triplet 3.2 eV higher, which may not be a minimum."]}], "thresholds": [{"bond dissociation energy at 0 K": "HfF(NMe2) → HfF + NMe2", "eV": {"ωB97M-V": 3.82, "PBE0-D3(BJ)": 3.82, "r²SCAN-D4": 3.68, "B2GP-PLYP-D3(BJ)": 4.03, "CCSD(T)": 3.99}, "agreement": "They agree on its sign, and span 0.35 eV (9% of ωB97M-V's).", "of_which_eV": {"zero-point": -0.12, "spin–orbit": -0.12}}, {"dissociative ionisation": "e⁻ + HfF(NMe2) → HfF⁺ + NMe2 + 2 e⁻", "eV": {"ωB97M-V": 10.97, "PBE0-D3(BJ)": 10.94, "r²SCAN-D4": 10.69, "B2GP-PLYP-D3(BJ)": 11.18, "CCSD(T)": 11.21}, "agreement": "They agree on its sign, and span 0.52 eV (5% of ωB97M-V's).", "of_which_eV": {"zero-point": -0.11, "spin–orbit": -0.07}, "dissociation_energy_of_HfF(NMe2)⁺_into_these_in_ωB97M-V_eV": 4.38}, {"dissociative ionisation": "e⁻ + HfF(NMe2) → HfF + NMe2⁺ (rearranged) + 2 e⁻", "eV": {"ωB97M-V": 9.58, "PBE0-D3(BJ)": 9.71, "r²SCAN-D4": 9.67, "B2GP-PLYP-D3(BJ)": 9.76, "CCSD(T)": 9.73}, "agreement": "They agree on its sign, and span 0.18 eV (2% of ωB97M-V's).", "of_which_eV": {"zero-point": 0.03, "spin–orbit": -0.12}, "dissociation_energy_of_HfF(NMe2)⁺_into_these_in_ωB97M-V_eV": 2.98}, {"dissociative attachment": "e⁻ + HfF(NMe2) → HfF⁻ + NMe2", "eV": {"ωB97M-V": 3.84, "PBE0-D3(BJ)": 3.6, "r²SCAN-D4": 3.38, "B2GP-PLYP-D3(BJ)": 3.98, "CCSD(T)": 3.88}, "agreement": "They agree on its sign, and span 0.60 eV (16% of ωB97M-V's).", "of_which_eV": {"zero-point": -0.13, "spin–orbit": -0.02}, "dissociation_energy_of_HfF(NMe2)⁻_into_these_in_ωB97M-V_eV": 4.15}, {"dissociative attachment": "e⁻ + HfF(NMe2) → HfF + NMe2⁻", "eV": {"ωB97M-V": 3.36, "PBE0-D3(BJ)": 3.42, "r²SCAN-D4": 3.27, "B2GP-PLYP-D3(BJ)": 3.56, "CCSD(T)": 3.48}, "agreement": "They agree on its sign, and span 0.29 eV (9% of ωB97M-V's).", "of_which_eV": {"zero-point": -0.19, "spin–orbit": -0.12}, "dissociation_energy_of_HfF(NMe2)⁻_into_these_in_ωB97M-V_eV": 3.67}, {"ion pair": "e⁻ + HfF(NMe2) → HfF⁻ + NMe2⁺ (rearranged) + e⁻", "eV": {"ωB97M-V": 9.59, "PBE0-D3(BJ)": 9.49, "r²SCAN-D4": 9.37, "B2GP-PLYP-D3(BJ)": 9.72, "CCSD(T)": 9.61}, "agreement": "They agree on its sign, and span 0.35 eV (4% of ωB97M-V's).", "of_which_eV": {"zero-point": 0.02, "spin–orbit": -0.02}}]}], "notes": ["In ωB97M-V the lowest dissociative ionisation here is e⁻ + HfF(NMe2) → HfF + NMe2⁺ (rearranged) + 2 e⁻, at 9.58 eV. It's the lowest in the other methods too.", "Of the thresholds given, the lowest whose ion keeps its own bonds is e⁻ + HfF(NMe2) → HfF⁺ + NMe2 + 2 e⁻, at 10.97 eV.", "In ωB97M-V the lowest dissociative attachment here is e⁻ + HfF(NMe2) → HfF + NMe2⁻, at 3.36 eV. Another is lower in B2GP-PLYP-D3(BJ)."]}, "structures": [{"species": "HfF(NMe2)", "spin": "singlet", "spins_relaxed": ["singlet", "triplet"], "starts_relaxed": {"by the learned potential": 50, "by DFT": 2}, "in_ωB97X-D3(BJ)": {"parts": [{"part": "Hf", "count": 1, "Hirshfeld_charge_e": 0.41}, {"part": "F", "count": 1, "distances_Å": {"Hf–F": 1.9}, "Hirshfeld_charge_e": -0.28}, {"part": "NMe2", "count": 1, "distances_Å": {"Hf–N": 1.984}, "Hirshfeld_charge_e": -0.12}], "angles_degrees": {"F–Hf–N": [125]}, "zero_point_energy_eV": 2.278, "atoms_Å": "Hf 0.000 0.000 0.000; F -0.570 -1.046 -1.480; C 0.175 0.581 2.803; N -0.398 -0.409 1.901; C -1.122 -1.464 2.575; H -0.602 1.091 3.386; H 0.714 1.359 2.240; H 0.897 0.127 3.492; H -1.522 -2.169 1.844; H -1.961 -1.060 3.156; H -0.469 -2.017 3.262"}}, {"species": "HfF(NMe2)⁺", "spin": "doublet", "⟨S²⟩_in_ωB97M-V": 0.75, "starts_relaxed": {"by the learned potential": 20, "by DFT": 2}, "in_ωB97X-D3(BJ)": {"parts": [{"part": "Hf", "count": 1, "Hirshfeld_charge_e": 1.06, "Hirshfeld_spin": 0.97}, {"part": "F", "count": 1, "distances_Å": {"Hf–F": 1.852}, "Hirshfeld_charge_e": -0.2, "Hirshfeld_spin": 0.01}, {"part": "NMe2", "count": 1, "distances_Å": {"Hf–N": 1.926}, "Hirshfeld_charge_e": 0.14, "Hirshfeld_spin": 0.02}], "angles_degrees": {"F–Hf–N": [107]}, "zero_point_energy_eV": 2.304, "atoms_Å": "Hf 0.000 0.000 0.000; F 1.307 0.948 0.906; C 2.015 -0.190 -2.386; N 0.735 -0.450 -1.723; C -0.215 -1.233 -2.530; H 2.661 0.394 -1.730; H 2.510 -1.135 -2.624; H 1.849 0.369 -3.310; H 0.194 -2.219 -2.762; H -1.164 -1.399 -1.984; H -0.468 -0.705 -3.452"}}, {"species": "HfF(NMe2)⁻", "spin": "doublet", "⟨S²⟩_in_ωB97M-V": 0.76, "spins_relaxed": ["doublet", "quartet"], "starts_relaxed": {"by the learned potential": 40, "by DFT": 5}, "in_ωB97X-D3(BJ)": {"parts": [{"part": "Hf", "count": 1, "Hirshfeld_charge_e": -0.21, "Hirshfeld_spin": 0.97}, {"part": "F", "count": 1, "distances_Å": {"Hf–F": 1.963}, "Hirshfeld_charge_e": -0.36, "Hirshfeld_spin": 0.0}, {"part": "NMe2", "count": 1, "distances_Å": {"Hf–N": 2.079}, "Hirshfeld_charge_e": -0.43, "Hirshfeld_spin": 0.03}], "angles_degrees": {"F–Hf–N": [136]}, "zero_point_energy_eV": 2.229, "atoms_Å": "Hf 0.000 0.000 0.000; F -0.461 -0.924 -1.669; C 0.230 0.671 2.932; N -0.329 -0.306 2.030; C -1.036 -1.348 2.717; H -0.545 1.178 3.533; H 0.763 1.449 2.367; H 0.956 0.225 3.635; H -1.443 -2.065 1.996; H -1.881 -0.959 3.314; H -0.385 -1.908 3.413"}}], "notes_on_the_results": {"doubts": ["In the reference determinant of CCSD(T), Hf(NMe2)⁺ is a mixture of spins (⟨S²⟩ is 0.42, against 0.00 for a pure singlet), which makes CCSD(T) less sure.", "In ωB97M-V, HfF⁺ is a mixture of spins (⟨S²⟩ is 0.38, against 0.00 for a pure singlet), and no energy is corrected for that."]}, "run_times": ["search over shapes, conformers and spins, with the learned potential OrbMol-v2 (11 atoms): 47 s on 4 vCPUs (AMD EPYC).", "ωB97X-D3(BJ) relaxations of a neutral species, with its vibrations, and its single points in four functionals and with spin–orbit coupling, and its ions at that structure, its Hartree–Fock orbitals and its dipole in small fields, in PySCF (11 atoms): 1,002 s on 8 vCPUs (AMD EPYC).", "CCSD(T) in a quadruple-zeta basis, in PySCF, 6 runs (11 atoms): 332 to 1,942 s each on 16 vCPUs (AMD EPYC, Intel Xeon).", "search over the ions' shapes, conformers and spins, with the learned potential OrbMol-v2, 3 runs (9 to 11 atoms): 39 to 78 s each on 4 vCPUs (AMD EPYC).", "ωB97X-D3(BJ) relaxations of a cation, with its vibrations, and its single points in four functionals and with spin–orbit coupling, in PySCF (11 atoms): 582 s on 8 vCPUs (AMD EPYC).", "ωB97X-D3(BJ) relaxations of an anion, with its vibrations, and its single points in four functionals and with spin–orbit coupling, in PySCF (11 atoms): 914 s on 8 vCPUs (AMD EPYC).", "ωB97X-D3(BJ) relaxations of a neutral species, with its vibrations, and its single points in four functionals and with spin–orbit coupling, and its ions at that structure, its Hartree–Fock orbitals and its dipole in small fields, in PySCF, 4 runs (1 to 10 atoms): 14 to 1,559 s each on 4 vCPUs (AMD EPYC).", "CCSD(T) in a quadruple-zeta basis, in PySCF, 3 runs (10 atoms): 817 to 1,065 s each on 8 vCPUs (AMD EPYC, Intel Xeon).", "ωB97X-D3(BJ) relaxations of a cation, with its vibrations, and its single points in four functionals and with spin–orbit coupling, in PySCF, 4 runs (1 to 10 atoms): 10 to 953 s each on 4 vCPUs (AMD EPYC, Intel Xeon).", "ωB97X-D3(BJ) relaxations of an anion, in PySCF (10 atoms): 1,849 s on 4 vCPUs (AMD EPYC).", "CCSD(T) in a quadruple-zeta basis, in PySCF, 9 runs (1 to 9 atoms): 7 to 250 s each on 4 vCPUs (AMD EPYC, Intel Xeon).", "ωB97X-D3(BJ) relaxations of an anion, with its vibrations, and its single points in four functionals and with spin–orbit coupling, in PySCF, 3 runs (1 to 9 atoms): 13 to 388 s each on 4 vCPUs (AMD EPYC)."]}